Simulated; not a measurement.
{"material": "Sr₀.₅Ca₀.₅HfO₃/Sr₀.₅Pb₀.₅HfO₃ on KNbO₃(001)", "family": "junctions of perovskite oxides", "design": {"substrate": "KNbO3", "face": "001", "first": "Sr0.5Ca0.5HfO3", "second": "Sr0.5Pb0.5HfO3"}, "junction": "Sr₀.₅Ca₀.₅HfO₃/Sr₀.₅Pb₀.₅HfO₃ on KNbO₃(001)", "structure": "perovskite", "substrate": "KNbO₃", "face": "(001)", "method": {"program": "dft", "version": "0.2.0 for most permittivities and relaxations of superlattices", "settings": "PAW at 520 eV. Each layer is relaxed in r²SCAN as a strained bulk crystal. Its band edges are those of a dielectric-dependent hybrid, which is PBE0 with its share of exact exchange set once to the inverse of the layer's electronic permittivity in r²SCAN. r²SCAN adds the shifts from a finer k-mesh and from spin–orbit coupling. The potentials at the atoms of an r²SCAN superlattice line up the two layers, whose middles are held while the interfaces relax, and the barriers are the mean of its two interfaces'."}, "check_against_measurements": {"summary": "The barrier for holes was compared with five measured junctions (Schafranek et al., 2011; Treske et al., 2015; Baniecki et al., 2017; Kim et al., 2019; Hoffmann et al., 2026), which are too few for a verdict. Two of the five are photoemission values that their authors think 0.3 and 0.4 eV too small, and two more junctions were left out since laboratories disagree. Its mean error was 0.58 eV in a value, more than the measured values' mean size of 0.34 eV, and 0.43 eV in a change between two junctions, which beats predicting no change (0.73 eV) only through one of the five. Two barriers calculated as 1.1 eV were measured as 0.16 and 0.30 eV, and one calculated as −0.54 eV as 0.15 eV. HSE06, which hadn't been chosen beforehand, did better on the same five, with 0.37 eV in a value and 0.16 eV in a change. The barrier for electrons did worse than predicting no change, with a mean error of 1.2 eV on six junctions, whose values were derived from valence offsets and gaps, or from tunnelling fits that their authors call underestimates (Kim et al., 2017 and 2019; Cho et al., 2021). Alloys and the gaps are unchecked.", "properties": {"barrier for holes": {"bar": "missed, with too few cases, an error in a change of 0.43 eV, against a bar of 0.35 and 0.73 for predicting no change, and an error in a value of 0.58 eV, against a bar of 0.17", "least_change_taken_as_resolved": "0.75 eV"}}, "failed": {"barrier for electrons": "an error in a change of 0.83 eV, against a bar of 0.13 and 0.27 for predicting no change"}}, "warnings": "An alloy is one small ordered cell, the interfaces are undoped, and the atoms don't vibrate. Whether a layer could be grown, or would relax its strain, separate or take another structure, is untested. Each bulk layer keeps a centre of inversion, so a ferroelectric is calculated unpolarised. The superlattice's free planes can polarise. In five junctions with a titanate, barring their moves in the plane changed the r²SCAN line-up by up to 0.05 eV. Relaxed in the DFT code's r²SCAN, eleven alloys' lattice constants lay from 0.1% below to 0.8% above the interpolated ones, so an alloy's strains can be out by that much. Two B cations in equal amounts are in rock-salt order, whose gap may be far from a random alloy's. The layers share an AO plane at one interface and a BO₂ plane at the other, and the barriers are the mean of the two. Those planes leave no charge even where the cations' valences differ, so any electron gas is left out.", "definitions": "The barrier for electrons is the second layer's conduction edge less the first's, and that for holes is the first's valence edge less the second's. Of the four methods, the last is the result, and the only one that the check against measurements speaks of. The substrate only sets the lattice in the plane. Strain is positive under tension, against a lattice that in an alloy is interpolated linearly between calculated ones.", "barriers_from_the_first_layer_into_the_second_eV": {"r²SCAN": {"electrons": -0.423, "holes": -0.622}, "HSE06": {"electrons": -0.61, "holes": -0.93}, "dielectric-dependent hybrid": {"electrons": -0.743, "holes": -1.132}, "that hybrid with spin–orbit coupling": {"electrons": -1.451, "holes": -1.106}}, "calculated_alignment": "straddling (type I)", "layers": [{"material": "Sr₀.₅Ca₀.₅HfO₃", "is_an_ordered_model_of_an_alloy": true, "strains_along_the_cell_vectors_in_the_plane_percent": [-1.02, -1.02], "principal_strains_in_the_plane_percent": [-1.02, -1.02], "strain_along_the_growth_percent": 0.92, "mean_bonds_A": {"Hf–O": 2.076}, "mean_B_O_B_angles_degrees": {"in the plane": 150.5, "across the plane": 153.5}, "electronic_permittivity_r2scan": 4.09, "share_of_exact_exchange": 0.244, "orbitals_of_the_edges_r2scan": {"valence": {"O 2p": 0.98, "Hf 5p": 0.008, "Hf 4f": 0.009}, "conduction": {"O 2p": 0.033, "Hf 5d": 0.966}}, "gap_eV": {"r²SCAN": 4.729, "HSE06": 5.819, "dielectric-dependent hybrid": 6.511, "that hybrid with spin–orbit coupling": 6.448}, "structure_before_relaxing_A": {"symbols": ["O", "O", "O", "O", "O", "O", "O", "O", "O", "O", "O", "O", "Hf", "Hf", "Hf", "Hf", "Sr", "Ca", "Sr", "Ca"], "cell": [[5.652, 0.0, 0.0], [0.0, 5.652, 0.0], [0.0, 0.0, 8.125623]], "positions": [[1.2717, 1.5543, -0.203119], [4.0977, 1.2717, 0.203119], [1.5543, 4.3803, -0.203119], [4.3803, 4.0977, 0.203119], [0.282629, 0.0, 2.031406], [2.543371, 2.826, 2.031406], [1.2717, 1.5543, 4.265931], [4.0977, 1.2717, 3.859692], [1.5543, 4.3803, 4.265931], [4.3803, 4.0977, 3.859692], [-0.282629, 0.0, 6.094217], [3.108629, 2.826, 6.094217], [0.0, 0.0, 0.0], [2.826, 2.826, 0.0], [0.0, 0.0, 4.062812], [2.826, 2.826, 4.062812], [2.826, 0.0, 2.031406], [0.0, 2.826, 2.031406], [2.826, 0.0, 6.094217], [0.0, 2.826, 6.094217]]}, "structure_after_relaxing_A": {"symbols": ["O", "O", "O", "O", "O", "O", "O", "O", "O", "O", "O", "O", "Hf", "Hf", "Hf", "Hf", "Sr", "Ca", "Sr", "Ca"], "cell": [[5.652, 0.0, 0.0], [0.0, 5.652, 0.0], [0.0, 0.0, 8.150121]], "positions": [[1.124212, 1.701955, 7.725734], [3.95676, 1.132188, 0.239419], [1.69524, 4.519812, 7.910702], [4.527788, 3.950045, 0.424387], [0.38459, 0.26336, 2.03753], [2.332067, 2.834344, 2.03753], [1.124212, 1.701955, 4.499448], [3.95676, 1.132188, 3.835641], [1.69524, 4.519812, 4.314479], [4.527788, 3.950045, 3.650673], [5.26741, -0.26336, 6.112591], [3.319933, 2.817656, 6.112591], [-0.0, -0.0, -0.0], [2.826, 2.826, -0.0], [-0.0, -0.0, 4.07506], [2.826, 2.826, 4.07506], [2.860932, -0.184359, 2.03753], [-0.010489, 2.63346, 2.03753], [2.791068, 0.184359, 6.112591], [0.010489, 3.01854, 6.112591]]}}, {"material": "Sr₀.₅Pb₀.₅HfO₃", "is_an_ordered_model_of_an_alloy": true, "strains_along_the_cell_vectors_in_the_plane_percent": [-2.5, -2.5], "principal_strains_in_the_plane_percent": [-2.5, -2.5], "strain_along_the_growth_percent": 2.5, "mean_bonds_A": {"Hf–O": 2.07}, "mean_B_O_B_angles_degrees": {"in the plane": 153.9, "across the plane": 171.6}, "electronic_permittivity_r2scan": 4.93, "share_of_exact_exchange": 0.203, "orbitals_of_the_edges_r2scan": {"valence": {"O 2p": 0.757, "Pb 6s": 0.236}, "conduction": {"O 2s": 0.116, "O 2p": 0.099, "Hf 5s": 0.006, "Hf 6s": 0.011, "Hf 5d": 0.051, "Sr 5s": 0.056, "Pb 6p": 0.655}}, "gap_eV": {"r²SCAN": 3.685, "HSE06": 4.279, "dielectric-dependent hybrid": 4.635, "that hybrid with spin–orbit coupling": 3.891}, "structure_before_relaxing_A": {"symbols": ["O", "O", "O", "O", "O", "O", "O", "O", "O", "O", "O", "O", "Hf", "Hf", "Hf", "Hf", "Sr", "Pb", "Sr", "Pb"], "cell": [[5.652, 0.0, 0.0], [0.0, 5.652, 0.0], [0.0, 0.0, 8.32355]], "positions": [[1.2717, 1.5543, -0.208094], [4.0977, 1.2717, 0.208094], [1.5543, 4.3803, -0.208094], [4.3803, 4.0977, 0.208094], [0.282593, 0.0, 2.080888], [2.543407, 2.826, 2.080888], [1.5543, 1.2717, 4.369869], [4.3803, 1.5543, 3.953681], [1.2717, 4.0977, 4.369869], [4.0977, 4.3803, 3.953681], [-0.282593, 0.0, 6.242663], [3.108593, 2.826, 6.242663], [0.0, 0.0, 0.0], [2.826, 2.826, 0.0], [0.0, 0.0, 4.161775], [2.826, 2.826, 4.161775], [2.826, 0.0, 2.080888], [0.0, 2.826, 2.080888], [2.826, 0.0, 6.242663], [0.0, 2.826, 6.242663]]}, "structure_after_relaxing_A": {"symbols": ["O", "O", "O", "O", "O", "O", "O", "O", "O", "O", "O", "O", "Hf", "Hf", "Hf", "Hf", "Sr", "Pb", "Sr", "Pb"], "cell": [[5.652, 0.0, 0.0], [0.0, 5.652, 0.0], [0.0, -0.035548, 8.403251]], "positions": [[1.105052, 1.686283, 8.307085], [3.903161, 1.078408, 0.081923], [1.748839, 4.538045, 8.321328], [4.546948, 3.930169, 0.096166], [0.139681, -0.008887, 2.100813], [2.655967, 2.817113, 2.100813], [1.748839, 1.060634, 4.283548], [4.546948, 1.704057, 4.10546], [1.105052, 3.912396, 4.297791], [3.903161, 4.555819, 4.119703], [5.512319, -0.026661, 6.302438], [2.996033, 2.799339, 6.302438], [-0.0, -0.0, 0.0], [2.826, 2.826, -0.0], [-0.0, -0.017774, 4.201625], [2.826, 2.808226, 4.201625], [2.811095, -0.008887, 2.100813], [0.067427, 2.817113, 2.100813], [2.840905, -0.026661, 6.302438], [-0.067427, 2.799339, 6.302438]]}}], "superlattice": {"thicknesses_A": {"Sr₀.₅Ca₀.₅HfO₃": 22.4, "Sr₀.₅Pb₀.₅HfO₃": 27.3}, "atoms_held": [1, 3, 6, 8, 11, 14, 17, 20, 23, 26, 29, 31, 34, 36, 39, 42, 45, 48, 51, 53, 56, 59, 63, 66, 70, 73, 76, 79, 82, 85, 89, 92, 95, 98, 102, 105, 108, 111, 115, 118], "structure_before_relaxing_A": {"symbols": ["O", "O", "O", "O", "O", "O", "O", "O", "O", "O", "O", "O", "O", "O", "O", "O", "O", "O", "O", "O", "O", "O", "O", "O", "O", "O", "O", "O", "O", "O", "O", "O", "O", "Hf", "Hf", "Hf", "Hf", "Hf", "Hf", "Hf", "Hf", "Hf", "Hf", "Hf", "Sr", "Sr", "Sr", "Ca", "Ca", "Ca", "Sr", "Sr", "Ca", "Ca", "Ca", "O", "O", "O", "O", "O", "O", "O", "O", "O", "O", "O", "O", "O", "O", "O", "O", "O", "O", "O", "O", "O", "O", "O", "O", "O", "O", "O", "O", "O", "O", "O", "O", "O", "O", "O", "O", "O", "O", "O", "Hf", "Hf", "Hf", "Hf", "Hf", "Hf", "Hf", "Hf", "Hf", "Hf", "Hf", "Hf", "Hf", "Sr", "Sr", "Sr", "Pb", "Pb", "Pb", "Sr", "Sr", "Sr", "Sr", "Pb", "Pb", "Pb"], "cell": [[5.652, 0.0, 0.0], [0.0, 5.652, 0.0], [0.0, -0.115531, 49.723398]], "positions": [[1.124212, 1.586424, 49.299012], [1.124212, 1.701955, 7.725734], [1.124212, 1.701955, 15.875855], [3.95676, 1.132188, 8.38954], [3.95676, 1.132188, 16.539661], [1.69524, 4.404281, 49.48398], [1.69524, 4.519812, 7.910702], [1.69524, 4.519812, 16.060823], [4.527788, 3.950045, 8.574508], [4.527788, 3.950045, 16.724629], [0.38459, 0.26336, 2.03753], [0.38459, 0.26336, 10.187651], [0.38459, 0.26336, 18.337772], [2.332067, 2.834344, 2.03753], [2.332067, 2.834344, 10.187651], [2.332067, 2.834344, 18.337772], [1.124212, 1.701955, 4.499448], [1.124212, 1.701955, 12.649569], [1.124212, 1.701955, 20.79969], [3.95676, 1.132188, 3.835641], [3.95676, 1.132188, 11.985762], [3.95676, 1.132188, 20.135883], [1.69524, 4.519812, 4.314479], [1.69524, 4.519812, 12.4646], [1.69524, 4.519812, 20.614721], [4.527788, 3.950045, 3.650673], [4.527788, 3.950045, 11.800794], [4.527788, 3.950045, 19.950915], [5.26741, 5.38864, 6.112591], [5.26741, 5.38864, 14.262712], [3.319933, 2.817656, 6.112591], [3.319933, 2.817656, 14.262712], [3.319933, 2.817656, 22.412833], [-0.0, -0.0, 0.0], [-0.0, -0.0, 8.150121], [-0.0, -0.0, 16.300242], [2.826, 2.826, 8.150121], [2.826, 2.826, 16.300242], [-0.0, -0.0, 4.07506], [-0.0, -0.0, 12.225181], [-0.0, -0.0, 20.375302], [2.826, 2.826, 4.07506], [2.826, 2.826, 12.225181], [2.826, 2.826, 20.375302], [2.860932, 5.467641, 2.03753], [2.860932, 5.467641, 10.187651], [2.860932, 5.467641, 18.337772], [5.641511, 2.63346, 2.03753], [5.641511, 2.63346, 10.187651], [5.641511, 2.63346, 18.337772], [2.791068, 0.184359, 6.112591], [2.791068, 0.184359, 14.262712], [0.010489, 3.01854, 6.112591], [0.010489, 3.01854, 14.262712], [0.010489, 3.01854, 22.412833], [1.105052, 1.712944, 24.41748], [1.105052, 1.677396, 32.820731], [1.105052, 1.641848, 41.223982], [3.903161, 1.069521, 24.595569], [3.903161, 1.033973, 32.99882], [3.903161, 0.998425, 41.402071], [3.903161, 1.078408, 0.081923], [1.748839, 4.564706, 24.431723], [1.748839, 4.529158, 32.834974], [1.748839, 4.49361, 41.238225], [4.546948, 3.921282, 24.609812], [4.546948, 3.885734, 33.013063], [4.546948, 3.850186, 41.416314], [4.546948, 3.930169, 0.096166], [0.139681, -0.017774, 26.614459], [0.139681, -0.053322, 35.01771], [0.139681, -0.08887, 43.420961], [2.655967, 2.808226, 26.614459], [2.655967, 2.772678, 35.01771], [2.655967, 2.73713, 43.420961], [1.748839, 1.051747, 28.797194], [1.748839, 1.016199, 37.200445], [1.748839, 0.980651, 45.603696], [4.546948, 1.69517, 28.619106], [4.546948, 1.659622, 37.022357], [4.546948, 1.624074, 45.425608], [1.105052, 3.903509, 28.811437], [1.105052, 3.867961, 37.214688], [1.105052, 3.832413, 45.617939], [3.903161, 4.546932, 28.633349], [3.903161, 4.511384, 37.0366], [3.903161, 4.475836, 45.439851], [5.512319, -0.0, 22.412833], [5.512319, -0.035548, 30.816084], [5.512319, -0.071096, 39.219335], [5.512319, -0.106644, 47.622586], [2.996033, 2.790452, 30.816084], [2.996033, 2.754904, 39.219335], [2.996033, 2.719356, 47.622586], [-0.0, -0.008887, 24.513646], [-0.0, -0.044435, 32.916897], [-0.0, -0.079983, 41.320148], [2.826, 2.817113, 24.513646], [2.826, 2.781565, 32.916897], [2.826, 2.746017, 41.320148], [2.826, 2.826, 0.0], [-0.0, -0.026661, 28.715271], [-0.0, -0.062209, 37.118522], [-0.0, -0.097757, 45.521773], [2.826, 2.799339, 28.715271], [2.826, 2.763791, 37.118522], [2.826, 2.728243, 45.521773], [2.811095, -0.017774, 26.614459], [2.811095, -0.053322, 35.01771], [2.811095, -0.08887, 43.420961], [0.067427, 2.808226, 26.614459], [0.067427, 2.772678, 35.01771], [0.067427, 2.73713, 43.420961], [2.840905, -0.0, 22.412833], [2.840905, -0.035548, 30.816084], [2.840905, -0.071096, 39.219335], [2.840905, -0.106644, 47.622586], [5.584573, 2.790452, 30.816084], [5.584573, 2.754904, 39.219335], [5.584573, 2.719356, 47.622586]]}, "structure_after_relaxing_A": {"symbols": ["O", "O", "O", "O", "O", "O", "O", "O", "O", "O", "O", "O", "O", "O", "O", "O", "O", "O", "O", "O", "O", "O", "O", "O", "O", "O", "O", "O", "O", "O", "O", "O", "O", "Hf", "Hf", "Hf", "Hf", "Hf", "Hf", "Hf", "Hf", "Hf", "Hf", "Hf", "Sr", "Sr", "Sr", "Ca", "Ca", "Ca", "Sr", "Sr", "Ca", "Ca", "Ca", "O", "O", "O", "O", "O", "O", "O", "O", "O", "O", "O", "O", "O", "O", "O", "O", "O", "O", "O", "O", "O", "O", "O", "O", "O", "O", "O", "O", "O", "O", "O", "O", "O", "O", "O", "O", "O", "O", "O", "Hf", "Hf", "Hf", "Hf", "Hf", "Hf", "Hf", "Hf", "Hf", "Hf", "Hf", "Hf", "Hf", "Sr", "Sr", "Sr", "Pb", "Pb", "Pb", "Sr", "Sr", "Sr", "Sr", "Pb", "Pb", "Pb"], "cell": [[5.652, 0.0, 0.0], [0.0, 5.652, 0.0], [0.0, -0.115531, 49.723398]], "positions": [[1.117481, 1.590787, 49.476566], [1.124212, 1.701955, 7.725734], [1.122675, 1.702557, 15.879458], [3.95676, 1.132188, 8.38954], [3.94981, 1.1286, 16.537473], [1.748288, 4.449168, 49.554258], [1.69524, 4.519812, 7.910702], [1.693106, 4.520839, 16.072426], [4.527788, 3.950045, 8.574508], [4.526259, 3.950225, 16.735914], [0.331576, 0.25405, 2.033537], [0.38459, 0.26336, 10.187651], [0.366851, 0.27171, 18.350224], [2.388338, 2.816454, 2.036491], [2.332067, 2.834344, 10.187651], [2.337425, 2.822198, 18.348387], [1.127767, 1.703637, 4.480293], [1.124212, 1.701955, 12.649569], [1.09349, 1.725905, 20.811779], [3.945853, 1.110974, 3.863595], [3.95676, 1.132188, 11.985762], [3.939668, 1.126298, 20.188285], [1.708654, 4.522689, 4.289008], [1.69524, 4.519812, 12.4646], [1.710122, 4.545523, 20.596133], [4.553522, 3.929572, 3.655157], [4.527788, 3.950045, 11.800794], [4.525166, 3.946431, 19.993031], [5.275163, 5.382707, 6.112438], [5.26741, 5.38864, 14.262712], [3.321186, 2.824115, 6.114381], [3.319933, 2.817656, 14.262712], [3.253697, 2.836375, 22.440437], [0.020892, -0.027204, -0.007018], [0.0, 0.0, 8.150121], [-0.002996, 0.003334, 16.305794], [2.826, 2.826, 8.150121], [2.825592, 2.826483, 16.304955], [0.000761, -0.003065, 4.076989], [0.0, 0.0, 12.225181], [-0.001596, 0.001944, 20.39258], [2.846789, 2.827706, 4.077968], [2.826, 2.826, 12.225181], [2.802875, 2.822811, 20.391563], [2.867739, 5.490776, 2.016889], [2.860932, 5.467641, 10.187651], [2.859654, 5.472904, 18.354085], [5.693795, 2.634927, 2.018719], [5.641511, 2.63346, 10.187651], [5.640105, 2.643699, 18.361654], [2.791746, 0.181577, 6.10876], [2.791068, 0.184359, 14.262712], [0.014301, 3.013905, 6.106045], [0.010489, 3.01854, 14.262712], [-0.048632, 3.008483, 22.460949], [1.114834, 1.709931, 24.10198], [1.105052, 1.677396, 32.820731], [1.100749, 1.644344, 41.196846], [3.903404, 1.081655, 24.653969], [3.903161, 1.033973, 32.99882], [3.900792, 0.999039, 41.383797], [3.946247, 1.112362, 0.098702], [1.712074, 4.540811, 24.390555], [1.748839, 4.529158, 32.834974], [1.743403, 4.491723, 41.252144], [4.541465, 3.934603, 24.718782], [4.546948, 3.885734, 33.013063], [4.534847, 3.860593, 41.441786], [4.53523, 3.940225, 0.38644], [0.216031, 0.085861, 26.599121], [0.139681, -0.053322, 35.01771], [0.154796, 0.007059, 43.419158], [2.594775, 2.741377, 26.59839], [2.655967, 2.772678, 35.01771], [2.642009, 2.669503, 43.420329], [1.760593, 1.041472, 28.846347], [1.748839, 1.016199, 37.200445], [1.72111, 1.010232, 45.670225], [4.547694, 1.68807, 28.62028], [4.546948, 1.659622, 37.022357], [4.544248, 1.628947, 45.452812], [1.109919, 3.901545, 28.782306], [1.105052, 3.867961, 37.214688], [1.111016, 3.847605, 45.588013], [3.929296, 4.522907, 28.569979], [3.903161, 4.511384, 37.0366], [3.897307, 4.484519, 45.357917], [5.329907, -0.254407, 22.443256], [5.502089, -0.080052, 30.808828], [5.512319, -0.071096, 39.219335], [5.428303, -0.215583, 47.61546], [3.006533, 2.823976, 30.808599], [2.996033, 2.754904, 39.219335], [3.062998, 2.804692, 47.616809], [-0.01931, 0.019067, 24.491241], [0.0, -0.044435, 32.916897], [-0.003527, -0.07999, 41.318694], [2.836076, 2.835487, 24.484612], [2.826, 2.781565, 32.916897], [2.822984, 2.744506, 41.320457], [2.815902, 2.810975, -0.000534], [0.012759, -0.023538, 28.700619], [0.0, -0.062209, 37.118522], [-0.011688, -0.099837, 45.521946], [2.820963, 2.787418, 28.698509], [2.826, 2.763791, 37.118522], [2.832326, 2.740403, 45.523777], [2.811798, -0.033595, 26.603376], [2.811095, -0.053322, 35.01771], [2.796599, -0.070024, 43.406062], [0.051016, 2.784115, 26.621635], [0.067427, 2.772678, 35.01771], [0.06799, 2.685241, 43.421034], [2.784019, 0.153449, 22.459384], [2.854692, -0.051387, 30.81737], [2.840905, -0.071096, 39.219335], [2.843901, -0.092797, 47.613824], [5.581999, 2.818061, 30.809966], [5.584573, 2.754904, 39.219335], [5.604049, 2.744884, 47.589993]]}}, "run_times": ["r²SCAN relaxation of a strained layer in the DFT code, 4 runs (20 atoms): 38 to 68 s each on 16 vCPUs (AMD EPYC, Intel Xeon).", "r²SCAN bands and permittivity of a strained layer in the DFT code, 2 runs (20 atoms): 141 to 161 s each on 16 vCPUs (Intel Xeon).", "r²SCAN, HSE06, dielectric-dependent hybrid and spin–orbit levels of a strained layer in the DFT code, 2 runs (20 atoms): 202 to 261 s each on 16 vCPUs (AMD EPYC).", "r²SCAN relaxation of the superlattice (120 atoms): 507 s on 16 vCPUs (Intel Xeon)."]}